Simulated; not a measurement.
{"formula": "BiCo3O8", "space_group": "C2/m", "property": "a calculation that gave no result", "of": {"calculation": "magnetocrystalline anisotropy", "settings": {"functional": "r2SCAN", "self-consistent": false}}, "method": {"name": "magnetocrystalline anisotropy, for the crystal as relaxed in r²SCAN+U (U = 2.3 eV on Co)", "program": "dft"}, "notes": ["The remaining notes are on the crystal's structure and ground state.", "In our tests on oxides, the gap in r²SCAN with a U missed measured ones by 0.5 eV on average, and was about as often too wide as too narrow.", "r²SCAN+U can choose the wrong magnetic order, or give one to a crystal that really has none.", "With a U, an order of the d orbitals can distort a crystal far more than it really does."], "caution": "The crystal's structure or ground state is in some doubt; see the notes after the results.", "structure": {"cell": {"a": 9.623, "b": 5.602, "c": 6.133, "beta": 122.1}, "sites": [["Bi", "2a", 0, 0, 0], ["Co", "2c", 0, 0, 0.5], ["Co", "4f", 0.25, 0.25, 0.5], ["O", "4i", 0.2338, 0, 0.684], ["O", "4i", 0.2571, 0, 0.2944], ["O", "8j", 0.0216, 0.2352, 0.2955]], "relaxed_in": "r²SCAN+U (U = 2.3 eV on Co)", "starting_structure": "a calculated one from the Materials Project"}, "ground_state": {"method": "r²SCAN+U", "program": "dft", "energy_above_hull_meV_per_atom": 196, "magnetic_order": "antiferromagnetic"}, "notes_on_the_results": {"notes": ["The anisotropy is not settled, since the spins' response to spin–orbit coupling comes out unstable. An unstable response may be the method's fault, or the calculated collinear order may be no minimum.", "The remaining notes are on the crystal's structure and ground state.", "The crystal's relaxation began in space group R-3m with 12 atoms in the primitive cell, and didn't keep that symmetry.", "Another structure of this formula, one from the Materials Project in space group P4_32_12, lies 14 meV per atom below the crystal."]}, "run_times": {"this_calculation": ["r²SCAN single point with force-theorem magnetic anisotropy, stopped by an error, 3 runs (24 atoms, 32 k-points, spin-polarised): 1.9 to 3.5 min each on 16 vCPUs, summing to 7.8 min."]}}